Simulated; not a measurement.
{"film": "amorphous Ga–Zn oxide (Ga:Zn = 5:1)", "defect": "two H in an oxygen vacancy", "method": "Plane-wave PAW DFT in VASP 6.6.1, with the potentials In_d, Ga_d_GW, Zn, O and H, at 450 eV, in a periodic amorphous cell of about 72 metal atoms, made self-consistent at the one k-point (¼, ¼, ¼). Each run begins with a rough one in PBEsol, which in a charged cell gives a BRMIX warning, as it starts from neutral atoms. Every run is a single point at a structure that r²SCAN relaxed in our DFT code, in a cell that a learned potential had quenched. A defect's structure is a minimum from a search about one site. It needn't be the lowest there, nor its charge the stable one. The cell has one defect for about 100 O, and a uniform background cancels any charge. Its O are matched to the perfect film's by the least movement, which also names any vacant site, and a distance from the defect is from the nearest of that site and its H. r²SCAN and LAK are meta-GGAs, and HSE06 is a screened hybrid. A quadrupole coupling, as NMR sees it, is C_Q = eQV_zz/h, where V_zz is the largest principal value in size of the electric field gradient at the nucleus, with the atoms at rest and no spin. η is that tensor's asymmetry, from 0 to 1, and near 1 the sign of C_Q means little. Q is 2.85783 for ²H, −25.58 for ¹⁷O, 772 for ¹¹⁵In, 107 for ⁷¹Ga and 122 for ⁶⁷Zn, in mb (Pyykkö, Mol. Phys. 116, 1328, 2018), the last good to 8%. The cores are frozen, so their polarisation is left out. The atoms described are any H, any hydroxyl's O, the nearest metal to any H on metal and, where electrons are trapped, the nearby metal or pair of metals whose spheres gain most s electrons in r²SCAN. Beside an H, those must also match the metals that hold the electrons in our DFT code. If that leaves no O or no metal, the most changed one is added, which is that within 4 Å whose 1s level the defect moves most, up or down. In, Ga and Zn count as bonded to O within 2.65, 2.35 and 2.5 Å, and to H within 2.45, 2.2 and 2.25, and H to O within 1.3.", "film's_making": "The film is modelled by 8 cubic, periodic and stoichiometric cells of 174 atoms, with no surface and no hydrogen of their own. A learned potential cooled each from a melt, at 10 K/ps from 1,900 to 700 K, at no pressure. r²SCAN relaxed the cells to zero pressure, though a cube keeps a shear stress of about 1 GPa, and aged them: it put a vacancy (neutral, and +2) or a proton at each O, or a hydride beside each metal atom, relaxed, undid that and relaxed again, and kept any form that was over 0.04 eV lower with no O–O or metal–metal bond. A wider search can still find lower ones. A sputtered or ALD film isn't made so, and its structure may differ.", "known_errors": "Against PySCF's r²SCAN with all electrons in 11 small molecules, the gradients at In, Ga and Zn were on average 10 to 12% too small with the usual potentials, and 2 to 4% with semicore ones, which free the next s and p shells. With either they were about 4% too small at O, and 3% too large at H. In four cells of amorphous InGaZnO₄, semicore potentials raised In's by 10%, Ga's by 9% and Zn's by 4%. No value here is corrected for that. In five defects' cells with the usual potentials, a cutoff of 600 eV or four k-points moved an element's in r²SCAN by under 1% on average. No larger cell was tried, and no second code has repeated a film.", "lab_check": "Against seven measured couplings of Zn, Ga and O in crystalline oxides and hydroxides, r²SCAN's median miss was 20%, which misses our bar of 15%, LAK's 20% and HSE06's 18%. r²SCAN's were 20 to 26% too small at three Ga, 43% at the one Zn, and up to 17% too large at three O. With semicore potentials, which we tried afterwards, its median miss was 18%. We found none at In or H, or in a film.", "series": "Quadrupole couplings: pairs of H in oxygen vacancies in amorphous Ga–Zn oxide (Ga:Zn = 5:1)", "cell": {"name": "cell 2, site 108", "atoms_with_no_defect": "Ga60 Zn12 O102", "side_Å": 12.89, "film's_density_g/cm³": 5.2}, "charge": "+2", "hydrogen_is": "one H on metal and a hydroxyl", "metals_about_the_vacant_site_in_the_perfect_film": "Ga3", "atoms_within_4_Å_of_the_defect_or_described_below,_by_their_numbers_in_this_cell,_xyz_in_Å": "the vacant site: 0.20 -0.25 0.51; H 173: 0.00 0.00 0.00; H 174: 0.21 2.24 -2.20; O 127: -0.61 2.71 -2.46; Ga 47: -1.52 0.27 0.21; Ga 8: 1.69 0.72 -0.13; O 153: 1.69 0.84 -1.91; O 157: 2.16 -0.39 1.19; Ga 20: 0.94 -0.76 2.54; Ga 4: -1.69 3.35 -1.07; Ga 46: -0.24 3.96 -3.97; O 144: 0.46 2.43 -4.75; Zn 61: -0.67 1.01 -4.31; O 117: -0.80 -1.58 2.64; O 104: 1.44 -1.98 -1.33; O 125: -2.62 -0.80 -0.81; O 88: -2.24 0.50 1.86; O 137: -0.58 -0.46 -3.04; O 74: -2.30 1.85 -0.22; O 85: 1.84 2.32 0.70; Ga 27: 1.20 -0.86 -2.69; Zn 65: 3.17 1.50 -2.93; O 82: -0.65 4.23 0.09; O 119: 1.07 0.93 3.30; Ga 41: -1.92 -1.52 -2.38; O 103: -0.29 5.59 -3.01; Zn 71: 1.17 4.15 0.65; O 123: 1.57 -2.30 3.31; Ga 51: 2.30 2.13 2.50; Ga 35: -2.51 -0.85 3.06; O 140: 3.84 3.25 -2.07; O 165: -1.94 4.38 -4.60; O 113: -3.18 4.06 -1.77; O 93: 3.19 2.57 -4.68; O 107: 0.69 -3.98 1.50; Ga 42: 3.01 -2.71 -0.82", "nuclei": [{"nucleus": "²H of atom 173", "is": "an H on metal", "neighbours_(and_how_many_O_each_metal_has)": "Ga at 1.56 Å (3 O), Ga at 1.84 Å (3 O); nearest O at 2.49 and 2.69 Å", "C_Q_MHz": {"r²SCAN": 0.103, "LAK": 0.108, "HSE06": 0.106}, "η": {"r²SCAN": 0.04, "LAK": 0.03, "HSE06": 0.04}}, {"nucleus": "²H of atom 174", "is": "a hydroxyl's H", "neighbours_(and_how_many_O_each_metal_has)": "nearest O at 0.974 and 2.06 Å; its O has Ga at 1.88 Å (4 O), Ga at 1.99 Å (5 O)", "C_Q_MHz": {"r²SCAN": 0.268, "LAK": 0.267, "HSE06": 0.269}, "η": {"r²SCAN": 0.06, "LAK": 0.06, "HSE06": 0.06}}, {"nucleus": "¹⁷O of atom 127", "is": "a hydroxyl's O", "neighbours_(and_how_many_O_each_metal_has)": "Ga at 1.88 Å (4 O), Ga at 1.99 Å (5 O); H at 0.974 Å", "from_the_defect_Å": 0.97, "in_the_perfect_film": "Ga at 1.81 Å (4 O), Ga at 1.88 Å (5 O), Zn at 2.01 Å (4 O)", "moved_from_there_Å": 0.21, "in_the_perfect_film_in_r²SCAN": {"C_Q_MHz": 4.42, "η": 0.47}, "C_Q_MHz": {"r²SCAN": -6.47, "LAK": -6.66, "HSE06": -6.52}, "η": {"r²SCAN": 0.64, "LAK": 0.56, "HSE06": 0.68}}, {"nucleus": "⁷¹Ga of atom 47", "is": "the nearest metal to an H on metal", "neighbours": "O at 1.81, 1.82 and 1.84 Å; H at 1.56 Å; nearest metal Ga at 2.81 Å", "from_the_defect_Å": 1.56, "in_the_perfect_film": "O at 1.79, 1.82, 1.83 and 1.83 Å; nearest metal Ga at 2.77 Å", "moved_from_there_Å": 0.16, "in_the_perfect_film_in_r²SCAN": {"C_Q_MHz": 14.2, "η": 0.95}, "C_Q_MHz": {"r²SCAN": -14.0, "LAK": -13.7, "HSE06": -14.3}, "η": {"r²SCAN": 0.86, "LAK": 0.88, "HSE06": 0.87}}], "other_atoms_within_4_Å": {"columns": "the atom (and its neighbours), its distance from the defect in Å, C_Q in MHz in the perfect film in r²SCAN, the same here in r²SCAN, LAK and HSE06, and η here in r²SCAN", "rows": ["Ga 8 (3 O and 1 H, was 4 O) 1.84 -24.7 47.1 47.1 49.2 0.48", "O 153 (Ga2Zn) 2.06 5.12 -3.75 -3.49 -3.90 0.86", "O 157 (Ga2Zn, was Ga3Zn) 2.08 -1.34 6.20 5.93 6.31 0.54", "Ga 20 (4 O, was 5 O) 2.22 -17.2 23.3 23.3 24.0 0.78", "Ga 4 (4 O) 2.47 11.9 -18.8 -18.8 -19.7 0.57", "Ga 46 (5 O) 2.50 17.5 -20.1 -20.2 -21.1 0.55", "O 144 (Ga2Zn) 2.57 3.91 4.61 4.25 4.83 0.36", "Zn 61 (4 O) 2.60 44.0 -25.1 -25.5 -26.2 0.58", "O 117 (Ga3) 2.71 5.67 5.64 5.18 5.88 0.37", "O 104 (Ga2) 2.78 -5.08 -5.43 -5.08 -5.64 0.60", "O 125 (Ga3) 2.85 4.41 4.88 4.59 5.02 0.45", "O 88 (Ga3) 2.89 4.39 4.37 3.99 4.60 0.33", "O 137 (Ga2Zn) 2.94 5.61 5.95 5.55 6.13 0.28", "O 74 (Ga3) 2.96 4.88 4.12 3.85 4.31 0.24", "O 85 (Ga2Zn) 3.04 4.12 4.46 4.06 4.70 0.45", "Ga 27 (4 O) 3.07 -20.5 -23.4 -23.4 -24.7 0.79", "Zn 65 (4 O) 3.14 24.6 22.0 22.5 22.5 0.77", "O 82 (GaZn2) 3.15 4.34 4.81 4.43 4.98 0.77", "O 119 (Ga3) 3.15 5.24 5.80 5.42 6.01 0.67", "Ga 41 (4 O) 3.42 30.4 25.8 25.8 26.7 0.38", "O 103 (Ga3) 3.48 3.65 3.53 3.33 3.62 0.71", "Zn 71 (4 O) 3.56 21.6 32.1 32.7 32.4 0.33", "O 123 (Ga4, was Ga3) 3.73 4.11 3.36 3.17 3.49 0.30", "Ga 51 (4 O) 3.75 24.4 -18.2 -18.3 -18.9 0.63", "Ga 35 (4 O) 3.77 20.5 23.7 23.6 24.3 0.94", "O 140 (Ga2Zn) 3.77 5.60 5.73 5.32 5.91 0.85", "O 165 (Ga3) 3.87 5.94 5.98 5.55 6.21 0.37", "O 113 (Ga3) 3.87 5.27 5.36 4.97 5.57 0.38", "O 93 (Ga2Zn2) 3.89 3.12 3.20 3.07 3.27 0.82", "O 107 (Ga3) 3.90 4.59 4.52 4.22 4.70 0.29", "Ga 42 (4 O) 3.97 -14.8 -15.4 -15.3 -16.1 0.64"]}, "run_times": ["r²SCAN ground state, with core levels and field gradients, in VASP, 2 runs (174 to 175 atoms): 493 to 790 s each on 16 vCPUs (AMD EPYC, Intel Xeon).", "LAK ground state, with core levels and field gradients, in VASP (175 atoms): 923 s on 16 vCPUs (AMD EPYC).", "HSE06 ground state, with core levels and field gradients, in VASP (175 atoms): 4,312 s on 16 vCPUs (Intel Xeon)."]}